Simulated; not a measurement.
{"formula": "BeAl6O10", "space_group": "P2_1/c", "property": "cell", "units": {"volume": "Å³ per atom", "a": "Å", "b": "Å", "c": "Å", "β": "degrees"}, "notes": ["A calculated cell leaves out zero-point and thermal expansion, unless its method names them.", "The starting structure is a measured one from the Crystallography Open Database, with 136 atoms in the primitive cell.", "A method without structure_from relaxed the crystal itself. Its time sums all of its runs on this crystal, with any search of magnetic orders. A method with structure_from starts from that ground state, whose runs its time leaves out, and so does one with relaxed_again_from, which then relaxes the crystal by its own method. Runs on elements and free atoms, which many crystals share, are mostly left out too. Machines differ, so like runs' times can differ severalfold. K-points are counted before symmetry."], "calculated": {"learned potentials": [{"method": "MACE-MPA-0 (a learned potential that was trained on PBE), at its own relaxed structure and not DFT's", "program": "UPET 0.3.1; MACE 0.3.16; ASE 3.30", "calculation": "a look by learned potentials", "values": {"volume": 8.93}, "vCPU_hours": 1.8, "longest_run": "The learned potentials MACE-MPA-0, PET-MAD, PET-OMat and PET-OMATPES, relaxation in each (136 atoms): 2.4 min on 16 vCPUs (AMD EPYC)", "time_is_shared_with": ["PET-MAD", "PET-OMATPES", "PET-OMat"]}, {"method": "PET-MAD (a learned potential that was trained on r²SCAN), at its own relaxed structure and not DFT's", "program": "UPET 0.3.1; MACE 0.3.16; ASE 3.30", "calculation": "a look by learned potentials", "values": {"volume": 8.66}, "vCPU_hours": 1.8, "longest_run": "The learned potentials MACE-MPA-0, PET-MAD, PET-OMat and PET-OMATPES, relaxation in each (136 atoms): 2.4 min on 16 vCPUs (AMD EPYC)", "time_is_shared_with": ["PET-OMATPES", "PET-OMat", "MACE-MPA-0"]}, {"method": "PET-OMat (a learned potential that was trained on PBE), at its own relaxed structure and not DFT's", "program": "UPET 0.3.1; MACE 0.3.16; ASE 3.30", "calculation": "a look by learned potentials", "values": {"volume": 8.93}, "vCPU_hours": 1.8, "longest_run": "The learned potentials MACE-MPA-0, PET-MAD, PET-OMat and PET-OMATPES, relaxation in each (136 atoms): 2.4 min on 16 vCPUs (AMD EPYC)", "time_is_shared_with": ["PET-MAD", "PET-OMATPES", "MACE-MPA-0"]}, {"method": "PET-OMATPES (a learned potential that was trained on r²SCAN), at its own relaxed structure and not DFT's", "program": "UPET 0.3.1; MACE 0.3.16; ASE 3.30", "calculation": "a look by learned potentials", "values": {"volume": 8.63}, "vCPU_hours": 1.8, "longest_run": "The learned potentials MACE-MPA-0, PET-MAD, PET-OMat and PET-OMATPES, relaxation in each (136 atoms): 2.4 min on 16 vCPUs (AMD EPYC)", "time_is_shared_with": ["PET-MAD", "PET-OMat", "MACE-MPA-0"]}], "the local density approximation": [{"method": "LDA", "program": "our DFT code", "values": {"volume": 8.47, "a": 8.855, "b": 13.718, "c": 9.486, "β": 90.03}, "vCPU_hours": 1.1, "longest_run": "Our DFT code, LDA single point with band energies (136 atoms, 8 k-points, bands at 54 k-points): 82 s on 16 vCPUs (Intel Xeon)"}], "GGAs": [{"method": "AM05", "program": "VASP 6.6.1", "values": {"volume": 8.75, "a": 8.953, "b": 13.866, "c": 9.585, "β": 90.03}}, {"method": "BLYP", "program": "our DFT code", "values": {"volume": 9.09, "a": 9.063, "b": 14.05, "c": 9.704, "β": 90.02}, "vCPU_hours": 1.3, "longest_run": "Our DFT code, BLYP single point with band energies (136 atoms, 8 k-points, bands at 21 k-points): 1.9 min on 16 vCPUs (Intel Xeon)"}, {"method": "PBE", "program": "VASP 6.6.1", "values": {"volume": 8.93, "a": 9.014, "b": 13.966, "c": 9.65, "β": 90.02}}, {"method": "PBE", "program": "our DFT code", "values": {"volume": 8.93, "a": 9.012, "b": 13.965, "c": 9.65, "β": 90.02}, "vCPU_hours": 1.2, "longest_run": "Our DFT code, PBE single point (136 atoms, 36 k-points): 75 s on 16 vCPUs (Intel Xeon)"}, {"method": "PBEsol", "program": "our DFT code", "values": {"volume": 8.72, "a": 8.942, "b": 13.852, "c": 9.575, "β": 90.03}, "vCPU_hours": 1.1, "longest_run": "Our DFT code, PBEsol single point with band energies (136 atoms, 8 k-points, bands at 54 k-points): 86 s on 16 vCPUs (Intel Xeon)"}, {"method": "PBEsol", "program": "VASP 6.6.1", "values": {"volume": 8.73, "a": 8.947, "b": 13.858, "c": 9.579, "β": 90.03}}, {"method": "revPBE", "program": "our DFT code", "values": {"volume": 9.09, "a": 9.065, "b": 14.047, "c": 9.704, "β": 90.02}, "vCPU_hours": 0.97, "longest_run": "Our DFT code, revPBE single point with band energies (136 atoms, 8 k-points, bands at 35 k-points): 61 s on 16 vCPUs (Intel Xeon)"}, {"method": "RPBE", "program": "our DFT code", "values": {"volume": 9.14, "a": 9.082, "b": 14.074, "c": 9.722, "β": 90.02}, "vCPU_hours": 1.0, "longest_run": "Our DFT code, RPBE single point with band energies (136 atoms, 8 k-points, bands at 35 k-points): 69 s on 16 vCPUs (Intel Xeon)"}], "GGAs with dispersion forces": [{"method": "BEEF-vdW", "program": "VASP 6.6.1", "values": {"volume": 8.96, "a": 9.025, "b": 13.98, "c": 9.659, "β": 90.03}}, {"method": "optB86b-vdW", "program": "VASP 6.6.1", "values": {"volume": 8.81, "a": 8.974, "b": 13.901, "c": 9.607, "β": 90.03}}, {"method": "optB88-vdW", "program": "VASP 6.6.1", "values": {"volume": 8.85, "a": 8.985, "b": 13.922, "c": 9.62, "β": 90.02}}, {"method": "PBE+D3", "program": "our DFT code", "values": {"volume": 8.75, "a": 8.953, "b": 13.87, "c": 9.586, "β": 90.03}, "vCPU_hours": 1.3, "longest_run": "Our DFT code, PBE+D3 single point with band energies (136 atoms, 8 k-points, bands at 54 k-points): 95 s on 16 vCPUs (Intel Xeon)"}, {"method": "rev-vdW-DF2", "program": "VASP 6.6.1", "values": {"volume": 8.82, "a": 8.976, "b": 13.906, "c": 9.61, "β": 90.02}}, {"method": "revPBE+D3", "program": "our DFT code", "values": {"volume": 8.73, "a": 8.945, "b": 13.855, "c": 9.575, "β": 90.03}, "vCPU_hours": 0.95, "longest_run": "Our DFT code, revPBE+D3 single point with band energies (136 atoms, 8 k-points, bands at 54 k-points): 67 s on 16 vCPUs (AMD EPYC)"}, {"method": "rVV10", "program": "VASP 6.6.1", "values": {"volume": 9.0, "a": 9.034, "b": 14.003, "c": 9.674, "β": 90.02}}, {"method": "vdW-DF-cx", "program": "VASP 6.6.1", "values": {"volume": 8.79, "a": 8.965, "b": 13.886, "c": 9.598, "β": 90.03}}, {"method": "vdW-DF2", "program": "VASP 6.6.1", "values": {"volume": 9.2, "a": 9.1, "b": 14.109, "c": 9.744, "β": 90.01}}, {"method": "vdW-DF3-opt2", "program": "VASP 6.6.1", "values": {"volume": 8.79, "a": 8.965, "b": 13.889, "c": 9.599, "β": 90.02}}], "meta-GGAs": [{"method": "LAK", "program": "VASP 6.6.1", "values": {"volume": 8.73, "a": 8.947, "b": 13.858, "c": 9.58, "β": 90.02}}, {"method": "MS2", "program": "VASP 6.6.1", "values": {"volume": 8.64, "a": 8.912, "b": 13.807, "c": 9.544, "β": 90.03}}, {"method": "revTPSS", "program": "VASP 6.6.1", "values": {"volume": 8.78, "a": 8.963, "b": 13.879, "c": 9.594, "β": 90.03}}, {"method": "r²SCAN", "program": "our DFT code", "values": {"volume": 8.66, "a": 8.923, "b": 13.818, "c": 9.552, "β": 90.03}, "vCPU_hours": 1.7, "longest_run": "Our DFT code, r²SCAN single point with band energies (136 atoms, 8 k-points, bands at 54 k-points): 3.4 min on 16 vCPUs (Intel Xeon)"}, {"method": "r²SCAN", "program": "VASP 6.6.1", "values": {"volume": 8.65, "a": 8.918, "b": 13.81, "c": 9.547, "β": 90.02}}, {"method": "r²SCAN+D3", "program": "our DFT code", "values": {"volume": 8.58, "a": 8.896, "b": 13.777, "c": 9.524, "β": 90.03}, "vCPU_hours": 1.7, "longest_run": "Our DFT code, r²SCAN+D3 single point (136 atoms, 36 k-points): 1.9 min on 16 vCPUs (Intel Xeon)"}, {"method": "r²SCAN+D4", "program": "our DFT code", "values": {"volume": 8.6, "a": 8.901, "b": 13.784, "c": 9.529, "β": 90.03}, "vCPU_hours": 2.6, "longest_run": "Our DFT code, r²SCAN+D4 single point with band energies (136 atoms, 8 k-points, bands at 54 k-points): 3.6 min on 16 vCPUs (Intel Xeon)"}, {"method": "r²SCAN+rVV10", "program": "our DFT code", "values": {"volume": 8.62, "a": 8.908, "b": 13.795, "c": 9.536, "β": 90.03}, "vCPU_hours": 1.2, "longest_run": "Our DFT code, r²SCAN+rVV10 single point with band energies (136 atoms, 8 k-points, bands at 54 k-points): 87 s on 16 vCPUs (AMD EPYC)"}, {"method": "SCAN", "program": "VASP 6.6.1", "values": {"volume": 8.6, "a": 8.903, "b": 13.788, "c": 9.532, "β": 90.03}}], "hybrid functionals": [{"method": "B3LYP", "program": "our DFT code", "values": {"volume": 8.79, "a": 8.964, "b": 13.891, "c": 9.598, "β": 90.02}, "vCPU_hours": 6.5, "longest_run": "Our DFT code, B3LYP relaxation (136 atoms, 4 k-points, 5 steps): 6.0 min on 32 vCPUs (Intel Xeon)"}, {"method": "HSE06", "program": "our DFT code", "values": {"volume": 8.63, "a": 8.912, "b": 13.804, "c": 9.542, "β": 90.03}, "vCPU_hours": 4.9, "longest_run": "Our DFT code, HSE06 relaxation (136 atoms, 4 k-points, 5 steps): 4.0 min on 32 vCPUs (Intel Xeon)"}, {"method": "HSE06", "program": "VASP 6.6.1", "values": {"volume": 8.62, "a": 8.906, "b": 13.803, "c": 9.54, "β": 90.03}}, {"method": "HSE06+D3", "program": "our DFT code", "values": {"volume": 8.45, "a": 8.85, "b": 13.706, "c": 9.475, "β": 90.03}, "vCPU_hours": 4.0, "longest_run": "Our DFT code, r²SCAN+rVV10 single point (136 atoms, 36 k-points): 2.3 min on 16 vCPUs (Intel Xeon)"}, {"method": "HSEsol", "program": "our DFT code", "values": {"volume": 8.49, "a": 8.866, "b": 13.729, "c": 9.492, "β": 90.03}, "vCPU_hours": 27, "longest_run": "Our DFT code, HSEsol relaxation (136 atoms, 4 k-points, 5 steps): 37 min on 32 vCPUs (Intel Xeon)"}, {"method": "PBE0", "program": "our DFT code", "values": {"volume": 8.63, "a": 8.911, "b": 13.802, "c": 9.54, "β": 90.03}, "vCPU_hours": 5.6, "longest_run": "Our DFT code, PBE0 relaxation (136 atoms, 4 k-points, 4 steps): 5.6 min on 32 vCPUs (Intel Xeon)"}, {"method": "r²SCAN0", "program": "our DFT code", "values": {"volume": 8.49, "a": 8.864, "b": 13.726, "c": 9.489, "β": 90.03}, "vCPU_hours": 6.1, "longest_run": "Our DFT code, r²SCAN single point with band energies (136 atoms, 8 k-points, bands at 54 k-points): 5.2 min on 16 vCPUs (Intel Xeon)"}, {"method": "r²SCANh", "program": "our DFT code", "values": {"volume": 8.59, "a": 8.899, "b": 13.781, "c": 9.526, "β": 90.03}, "vCPU_hours": 6.8, "longest_run": "Our DFT code, r²SCANh relaxation (136 atoms, 4 k-points, 5 steps): 7.7 min on 32 vCPUs (Intel Xeon)"}]}, "without_a_value": [{"methods": ["r²SCAN in ABINIT"], "why": "It gave no result. Our own script stopped ABINIT's run of band energies, because its log had been silent for 30 minutes. But ABINIT logs only the first k-point of such a run, so it was probably still working. That is listed as an error, though the stop was ours."}, {"methods": ["r²SCAN-L in VASP"], "why": "Our set-up doesn't run it."}, {"methods": ["OFR2 in VASP"], "why": "Our set-up doesn't run it."}]}